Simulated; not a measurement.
{"material": "amorphous SiO₂/largely crystalline HfO₂ with an oxide layer of 50% Nb and 50% Ta", "family": "dipole layers between amorphous silica and largely crystalline hafnia", "design": {"dopant": "Nb", "codopant": "Ta", "share": 50}, "added_cations_1e14_per_cm2": {"Nb": 3.63, "Ta": 3.63}, "method": "Learned potentials made this structure. NEP89 quenched the two films, and PET-MAD relaxed them, and then, with every mass set to 25 u, melted the middle of the stack at 5000 K, held it at 3200 K for 4.5 ps, cooled it to 1400 K in 9 ps and then to 100 K, and relaxed it. r²SCAN at 500 eV (PAW, Γ point, dipole correction) then relaxed it for up to 12 steps, towards 0.12 eV/Å. Atoms tagged 0 stayed where the potentials put them, and those tagged 2 moved as one body. The undoped stacks' and crystalline oxides' values were calculated beforehand in the DFT code, with the same PAW files. A threshold shift is the vacuum step of a blank, which is the same stack with a layer of HfO₂, less this stack's.", "check_against_measurements": "This method missed its check: for six elements, differences between mean shifts were 0.32 V off, where 0.25 was allowed and predicting no change gives 0.44. That supports a large change's direction, and not its size. The other quantities are unchecked. No measured shift was compared for Nb.", "limits": "There is no silicon channel, gate metal or fixed charge, and the layer was put at the interface by hand. The potentials have no explicit long-range electrostatics. PET-MAD's energies favour large dipoles more than r²SCAN's do, so it probably exaggerates differences between layers. The slab's free faces can set its gap. The melt's height is fixed by an assumed volume for each oxide, which the added thickness mostly repeats.", "note": "This is one small glass. Its step scatters from glass to glass by 0.6 to 1.2 V, depending on the layer, so only the mean of many is a prediction. A state's shares are as the DFT code divides it among the atoms, and another division would give other shares.", "zero_of_the_shifts": "The blank only adds HfO₂ to HfO₂, which should shift nothing, yet its vacuum step lies 0.26 ± 0.05 V from that of the stack with no layer, for an unknown cause. So the zero of these shifts is unsure by about that much, and those from the blank were mostly more negative than the measured ones. This layer's mean shift is negative from the blank and positive from the stack with no layer, so the calculation doesn't show which way it moves a threshold.", "threshold_shift_of_all_cells_V": {"mean": -0.201, "standard_error": 0.067, "cells": 128, "mean_from_the_stack_with_no_layer": 0.063}, "r2SCAN": {"vacuum_step_hafnia_less_silica_eV": -1.188, "slab_gap_eV": 3.025, "highest_filled_state_shares": {"O": 0.96, "Si": 0.0, "Hf": 0.04, "Ta": 0.0, "Nb": 0.0}, "lowest_empty_state_shares": {"O": 0.31, "Si": 0.0, "Hf": 0.03, "Ta": 0.1, "Nb": 0.57}, "threshold_shift_V": -0.088, "largest_force_left_eV_per_angstrom": 0.105, "dopants": {"Nb": {"effective_coordination_number": 4.7, "oxygen_bond_angstrom": 1.932, "share_of_its_oxygens_on_Si": 0.1, "share_of_its_oxygens_on_Hf": 0.67}, "Ta": {"effective_coordination_number": 5.02, "oxygen_bond_angstrom": 1.933, "share_of_its_oxygens_on_Si": 0.2, "share_of_its_oxygens_on_Hf": 0.5}}, "Si_O_Si_bridges": 45, "oxygens_on_one_Si": 6, "O_O_bonds": 0}, "structure_from_the_learned_potentials": {"cell_angstrom": [10.5, 10.5, 30.0], "elements": "O O O O O O Si O Si Si Si O O O O O Si Si Si O O O O O O Si Si Si O O O Si O O O O Si O O O O Si O O O O Si Si O O Si Si O O Si O O O O O Si Si Si Si O O O Si O O O Si O O Hf O O Hf Hf Hf O O O Hf O O O O Hf O O O Hf O O Hf O O O O Hf O Hf O O Hf O O O O O O Hf Hf Hf O Hf Hf O O O Hf Hf O Hf O O O Hf O Hf O O O O O O O O Hf Hf O O Hf Ta Nb Nb Nb O O O O O Ta O O O O O O Ta Ta O O O O O O Nb O O O", "tags": "0100011001001011101011011001110111101000011011110111000011000001101010102222111211211221221221212221112212222111221111111222111212112121212222111111111111111111111111111111", "positions_angstrom": [[2.609, 7.785, 8.361], [6.474, 5.208, 11.636], [5.663, 5.964, 8.578], [4.306, 8.141, 6.413], [8.296, 1.01, 6.25], [6.182, 7.942, 11.722], [9.404, 9.958, 12.122], [8.242, 5.737, 7.573], [5.286, 4.387, 8.512], [9.868, 4.16, 11.763], [10.488, 8.053, 6.527], [6.395, 3.799, 7.503], [3.388, 2.81, 11.812], [2.153, 3.563, 5.793], [5.186, 3.724, 9.955], [1.252, 9.726, 9.57], [2.241, 3.935, 11.734], [8.825, 5.439, 6.087], [1.283, 8.157, 9.179], [3.838, 4.085, 7.85], [4.675, 1.238, 10.222], [2.883, 5.235, 12.447], [0.274, 1.742, 6.083], [8.502, 3.686, 12.475], [0.197, 9.556, 18.28], [6.728, 1.001, 6.58], [0.624, 3.317, 6.327], [2.598, 6.38, 13.524], [7.698, 6.793, 9.983], [9.647, 0.311, 10.783], [6.477, 1.127, 8.208], [5.647, 0.303, 9.334], [0.779, 3.584, 12.414], [6.603, 10.155, 10.455], [5.997, 2.732, 12.2], [6.797, 8.0, 7.597], [0.746, 3.374, 9.434], [1.538, 8.068, 6.009], [9.853, 0.628, 8.277], [2.889, 5.972, 6.338], [6.051, 10.086, 6.156], [0.318, 7.158, 11.836], [1.122, 1.819, 9.715], [4.785, 4.361, 5.433], [9.447, 2.541, 14.953], [1.911, 4.242, 10.166], [4.816, 2.615, 11.065], [0.234, 0.476, 9.606], [9.567, 6.902, 5.789], [9.845, 3.692, 10.204], [6.465, 9.518, 11.936], [7.171, 6.669, 11.592], [9.976, 4.324, 5.757], [4.895, 9.647, 8.478], [7.15, 6.618, 8.39], [6.222, 2.207, 5.596], [9.858, 8.433, 11.886], [1.231, 7.26, 10.51], [7.487, 4.775, 5.324], [0.604, 3.731, 7.882], [3.409, 4.463, 6.316], [5.507, 8.925, 7.159], [6.265, 3.812, 5.882], [6.9, 4.019, 12.659], [3.568, 6.563, 17.546], [0.049, 7.833, 8.179], [6.649, 4.53, 14.198], [2.859, 7.511, 6.778], [9.991, 5.778, 11.788], [9.984, 9.557, 6.178], [7.881, 9.891, 12.623], [9.77, 0.587, 6.67], [8.928, 3.618, 22.662], [1.935, 8.869, 22.669], [7.178, 10.283, 23.147], [3.678, 1.223, 24.676], [7.055, 2.084, 20.838], [0.077, 0.86, 19.243], [2.012, 8.975, 20.532], [5.43, 2.37, 24.25], [3.749, 4.749, 21.021], [0.927, 7.417, 20.113], [3.684, 8.914, 24.627], [4.289, 10.039, 17.315], [7.92, 9.644, 18.147], [1.931, 6.147, 22.859], [7.181, 6.474, 24.671], [0.076, 4.834, 20.947], [7.18, 5.033, 23.146], [1.931, 3.619, 22.665], [8.464, 0.205, 15.463], [5.433, 3.616, 22.663], [3.679, 10.282, 23.151], [7.254, 4.7, 20.784], [8.93, 8.867, 22.665], [5.385, 2.712, 17.327], [0.181, 6.473, 24.674], [5.428, 0.896, 22.862], [7.18, 1.224, 24.672], [0.483, 10.236, 20.887], [8.762, 3.226, 20.572], [9.017, 4.191, 18.681], [8.929, 2.37, 24.247], [3.681, 3.665, 24.621], [3.556, 7.481, 20.543], [1.932, 7.618, 24.251], [1.93, 0.897, 22.861], [0.179, 1.225, 24.674], [3.682, 6.472, 24.672], [2.669, 9.388, 18.486], [8.772, 6.808, 19.008], [8.667, 1.456, 19.204], [0.18, 10.284, 23.15], [3.68, 5.033, 23.146], [7.27, 5.638, 18.795], [1.552, 1.496, 15.173], [1.939, 3.343, 20.535], [1.944, 2.359, 16.9], [3.545, 2.277, 20.834], [5.344, 4.263, 18.817], [3.808, 1.398, 16.822], [5.431, 7.619, 24.247], [1.93, 2.37, 24.249], [0.179, 8.915, 24.625], [3.997, 5.933, 19.418], [3.763, 9.947, 21.065], [6.935, 9.953, 20.864], [8.93, 0.894, 22.859], [0.034, 5.97, 19.289], [5.428, 8.867, 22.663], [5.263, 8.617, 20.631], [5.846, 6.854, 19.609], [5.431, 6.145, 22.857], [2.98, 9.066, 16.022], [7.178, 8.916, 24.622], [9.107, 5.124, 15.634], [7.18, 3.667, 24.624], [10.336, 1.694, 17.142], [0.177, 3.666, 24.621], [0.18, 5.034, 23.147], [8.931, 7.619, 24.25], [8.931, 6.146, 22.86], [2.053, 4.887, 18.981], [5.291, 3.146, 20.656], [2.298, 5.39, 16.822], [6.961, 0.502, 19.297], [1.314, 8.706, 17.112], [9.195, 3.366, 16.568], [7.862, 6.656, 13.137], [5.3, 10.006, 12.945], [6.772, 5.8, 16.79], [7.791, 7.926, 15.61], [2.616, 9.999, 13.494], [7.341, 9.613, 16.368], [5.412, 1.762, 19.077], [0.371, 9.488, 15.701], [0.126, 2.348, 20.686], [1.258, 7.185, 13.149], [3.86, 7.383, 13.652], [0.8, 4.082, 16.766], [7.601, 6.049, 15.067], [10.343, 0.747, 15.025], [3.484, 3.834, 16.8], [0.887, 6.826, 17.307], [5.422, 9.553, 18.881], [7.362, 3.087, 16.836], [1.793, 1.924, 18.851], [10.256, 0.24, 13.248], [3.984, 9.213, 14.126], [2.378, 5.758, 15.002], [5.449, 9.338, 15.75], [6.256, 0.728, 17.152]]}, "structure_after_r2SCAN": {"cell_angstrom": [10.5, 10.5, 30.0], "elements": "O O O O O O Si O Si Si Si O O O O O Si Si Si O O O O O O Si Si Si O O O Si O O O O Si O O O O Si O O O O Si Si O O Si Si O O Si O O O O O Si Si Si Si O O O Si O O O Si O O Hf O O Hf Hf Hf O O O Hf O O O O Hf O O O Hf O O Hf O O O O Hf O Hf O O Hf O O O O O O Hf Hf Hf O Hf Hf O O O Hf Hf O Hf O O O Hf O Hf O O O O O O O O Hf Hf O O Hf Ta Nb Nb Nb O O O O O Ta O O O O O O Ta Ta O O O O O O Nb O O O", "tags": "0100011001001011101011011001110111101000011011110111000011000001101010102222111211211221221221212221112212222111221111111222111212112121212222111111111111111111111111111111", "positions_angstrom": [[2.609, 7.785, 8.361], [6.502, 5.233, 11.624], [5.663, 5.964, 8.578], [4.306, 8.141, 6.413], [8.296, 1.01, 6.25], [6.254, 7.98, 11.729], [9.472, 9.952, 12.068], [8.242, 5.737, 7.573], [5.286, 4.387, 8.512], [9.91, 4.149, 11.732], [10.488, 8.053, 6.527], [6.395, 3.799, 7.503], [3.422, 2.818, 11.806], [2.153, 3.563, 5.793], [5.214, 3.711, 9.951], [1.255, 9.713, 9.572], [2.287, 3.951, 11.681], [8.825, 5.439, 6.087], [1.286, 8.15, 9.172], [3.838, 4.085, 7.85], [4.736, 1.216, 10.262], [2.942, 5.289, 12.299], [0.274, 1.742, 6.083], [8.54, 3.684, 12.436], [0.502, 9.543, 18.168], [6.728, 1.001, 6.58], [0.624, 3.317, 6.327], [2.679, 6.454, 13.356], [7.719, 6.807, 9.959], [9.67, 0.348, 10.758], [6.477, 1.127, 8.208], [5.674, 0.291, 9.331], [0.835, 3.618, 12.388], [6.701, 10.131, 10.377], [6.025, 2.759, 12.217], [6.797, 8.0, 7.597], [0.781, 3.345, 9.415], [1.538, 8.068, 6.009], [9.853, 0.628, 8.277], [2.889, 5.972, 6.338], [6.051, 10.086, 6.156], [0.32, 7.144, 11.781], [1.184, 1.796, 9.668], [4.785, 4.361, 5.433], [9.723, 2.581, 14.78], [1.947, 4.225, 10.117], [4.856, 2.613, 11.073], [0.26, 0.478, 9.584], [9.567, 6.902, 5.789], [9.884, 3.636, 10.192], [6.556, 9.559, 11.88], [7.209, 6.688, 11.558], [9.976, 4.324, 5.757], [4.895, 9.647, 8.478], [7.15, 6.618, 8.39], [6.222, 2.207, 5.596], [9.851, 8.414, 11.784], [1.26, 7.23, 10.48], [7.487, 4.775, 5.324], [0.604, 3.731, 7.882], [3.409, 4.463, 6.316], [5.507, 8.925, 7.159], [6.265, 3.812, 5.882], [6.95, 4.043, 12.639], [3.815, 6.633, 17.356], [0.049, 7.833, 8.179], [6.755, 4.556, 14.182], [2.859, 7.511, 6.778], [10.002, 5.765, 11.715], [9.984, 9.557, 6.178], [7.956, 9.928, 12.599], [9.77, 0.587, 6.67], [9.247, 3.648, 22.444], [2.254, 8.899, 22.451], [7.497, 10.313, 22.929], [3.997, 1.253, 24.458], [7.359, 2.107, 20.624], [0.387, 0.892, 19.053], [2.321, 8.998, 20.331], [5.749, 2.4, 24.032], [4.058, 4.773, 20.805], [1.252, 7.421, 19.923], [4.002, 8.944, 24.409], [4.581, 10.076, 17.108], [8.219, 9.71, 17.924], [2.25, 6.177, 22.641], [7.5, 6.504, 24.453], [0.399, 4.846, 20.736], [7.498, 5.062, 22.928], [2.249, 3.649, 22.446], [8.713, 0.255, 15.26], [5.752, 3.646, 22.445], [3.998, 10.312, 22.932], [7.562, 4.716, 20.584], [9.248, 8.897, 22.447], [5.669, 2.757, 17.111], [0.5, 6.503, 24.455], [5.747, 0.925, 22.643], [7.499, 1.254, 24.454], [0.804, 10.268, 20.692], [9.077, 3.235, 20.376], [9.335, 4.207, 18.489], [9.248, 2.4, 24.029], [4.0, 3.695, 24.403], [3.868, 7.515, 20.326], [2.251, 7.648, 24.033], [2.249, 0.927, 22.643], [0.498, 1.255, 24.456], [4.001, 6.502, 24.454], [2.972, 9.408, 18.284], [9.067, 6.827, 18.843], [8.982, 1.483, 19.002], [0.499, 10.314, 22.932], [3.999, 5.062, 22.927], [7.568, 5.66, 18.646], [1.818, 1.562, 14.937], [2.241, 3.368, 20.327], [2.235, 2.38, 16.678], [3.843, 2.297, 20.635], [5.629, 4.282, 18.615], [4.081, 1.433, 16.624], [5.75, 7.649, 24.029], [2.249, 2.4, 24.031], [0.498, 8.945, 24.407], [4.296, 5.968, 19.212], [4.08, 9.974, 20.844], [7.246, 9.988, 20.638], [9.249, 0.924, 22.641], [0.333, 6.0, 19.089], [5.747, 8.897, 22.444], [5.576, 8.652, 20.416], [6.149, 6.873, 19.437], [5.75, 6.174, 22.639], [3.217, 9.151, 15.826], [7.496, 8.946, 24.404], [9.336, 5.159, 15.493], [7.499, 3.697, 24.405], [10.644, 1.673, 16.936], [0.496, 3.696, 24.402], [0.499, 5.064, 22.928], [9.25, 7.649, 24.032], [9.25, 6.176, 22.641], [2.364, 4.91, 18.772], [5.585, 3.16, 20.448], [2.574, 5.413, 16.65], [7.263, 0.54, 19.08], [1.589, 8.712, 16.973], [9.494, 3.409, 16.394], [7.961, 6.665, 13.058], [5.378, 10.146, 12.805], [6.968, 5.841, 16.675], [8.072, 7.939, 15.488], [2.69, 10.025, 13.292], [7.591, 9.659, 16.154], [5.708, 1.789, 18.863], [0.634, 9.54, 15.602], [0.433, 2.36, 20.504], [1.264, 7.177, 13.095], [3.922, 7.48, 13.383], [1.067, 4.097, 16.579], [7.796, 6.071, 14.981], [10.612, 0.777, 14.885], [3.769, 3.873, 16.581], [1.137, 6.825, 17.135], [5.731, 9.572, 18.654], [7.66, 3.131, 16.696], [2.083, 1.967, 18.64], [10.431, 0.157, 13.149], [4.072, 9.285, 13.938], [2.596, 5.837, 14.846], [5.7, 9.35, 15.546], [6.525, 0.78, 16.924]]}, "run_times": ["melt and quench of 2 cells with the learned potential PET-MAD, 64 runs (172 atoms): 2,566 to 5,999 s each on 4 vCPUs (AMD EPYC, Intel Xeon).", "r²SCAN relaxation, 128 runs (172 atoms): 135 to 1,030 s each on 16 vCPUs (AMD EPYC, Intel Xeon).", "HSE06 single point, 4 runs (172 atoms): 442 to 1,088 s each on 16 vCPUs (AMD EPYC, Intel Xeon)."]}